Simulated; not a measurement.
{"material": "Ni2AuSn4", "structure_type": "space group R-3m", "space_group": "R-3m (166)", "method": "Plane-wave PAW DFT, on a perfect, fully ordered crystal. r²SCAN, PBEsol and RPBE each relaxed it at 0 K within its space group, and searched its primitive cell for a lower electronic or magnetic state. Each keeps its own lattice. The main method is r²SCAN, whose lattice and moments any further method takes, with no such search. Spin–orbit coupling is left out unless it's named. The linearised Boltzmann equation was solved with harmonic phonons and their couplings from density-functional perturbation theory. It leaves out thermal expansion, anharmonicity, defects, and scattering by other electrons or by spins. A mean resistivity is that of the mean conductivity. A mean free path is the Fermi surface's ρλ over the resistivity, unless it's weighted by the current.", "lab_check": "This method missed its lab check. At room temperature the main method differed from the measured phonon-limited resistivities of 10 compounds by a factor of 1.6 on average (7 too low). Studies of one compound can differ by 70%. It differed from 16 less certain values, most of which include defects' resistance, by a factor of 1.9 on average (15 too low).", "conventional_cell_by_method": {"r²SCAN": {"a_A": 4.2382, "c_A": 26.6009}, "PBEsol": {"a_A": 4.218, "c_A": 26.4773}, "RPBE": {"a_A": 4.3368, "c_A": 27.2108}}, "primitive_cell_in_r²SCAN": {"vectors_A": [[2.1191, 1.2235, 8.867], [-2.1191, 1.2235, 8.867], [0.0, -2.4469, 8.867]], "fractional_sites": [["Ni", 0.0996, 0.0996, 0.0996], ["Ni", 0.9004, 0.9004, 0.9004], ["Au", 0.0, 0.0, 0.0], ["Sn", 0.2004, 0.2004, 0.2004], ["Sn", 0.7996, 0.7996, 0.7996], ["Sn", 0.3895, 0.3895, 0.3895], ["Sn", 0.6105, 0.6105, 0.6105]]}, "by_method": {"r²SCAN": {"resistivity_uohm_cm": {"295 K": {"along a": 7.84, "along c": 19.2, "mean": 9.77}, "373 K": {"along a": 10.1, "along c": 24.6, "mean": 12.5}, "673 K": {"along a": 18.5, "along c": 44.8, "mean": 23.0}}, "at_295_K": {"mean_free_path_nm": {"along a": 13.4, "along c": 12.5}, "current_weighted_mean_free_path_nm": {"along a": 14.5, "along c": 14.3}}, "on_the_0_K_Fermi_surface": {"electron_phonon_coupling": 0.28, "transport_coupling": {"along a": 0.289, "along c": 0.296}, "log_mean_phonon_meV": 12.2, "squared_plasma_energy_eV2": {"along a": 42.0, "along c": 17.4}}}, "PBEsol": {"resistivity_uohm_cm": {"295 K": {"along a": 8.45, "along c": 18.8, "mean": 10.4}, "373 K": {"along a": 10.8, "along c": 24.0, "mean": 13.2}, "673 K": {"along a": 19.4, "along c": 43.0, "mean": 23.8}}, "at_295_K": {"mean_free_path_nm": {"along a": 12.0, "along c": 11.3}, "current_weighted_mean_free_path_nm": {"along a": 13.2, "along c": 13.0}}, "on_the_0_K_Fermi_surface": {"electron_phonon_coupling": 0.302, "transport_coupling": {"along a": 0.305, "along c": 0.31}, "log_mean_phonon_meV": 12.1, "squared_plasma_energy_eV2": {"along a": 41.0, "along c": 18.7}}}, "RPBE": {"resistivity_uohm_cm": {"295 K": {"along a": 10.9, "along c": 23.1, "mean": 13.2}, "373 K": {"along a": 13.9, "along c": 29.3, "mean": 16.8}, "673 K": {"along a": 25.2, "along c": 52.6, "mean": 30.5}}, "at_295_K": {"mean_free_path_nm": {"along a": 10.1, "along c": 9.32}, "current_weighted_mean_free_path_nm": {"along a": 10.9, "along c": 10.7}}, "on_the_0_K_Fermi_surface": {"electron_phonon_coupling": 0.342, "transport_coupling": {"along a": 0.338, "along c": 0.345}, "log_mean_phonon_meV": 10.8, "squared_plasma_energy_eV2": {"along a": 35.4, "along c": 16.9}}}, "r²SCAN with spin–orbit coupling": {"resistivity_uohm_cm": {"295 K": {"along a": 8.21, "along c": 20.5, "mean": 10.3}, "373 K": {"along a": 10.5, "along c": 26.3, "mean": 13.2}, "673 K": {"along a": 19.3, "along c": 47.6, "mean": 24.1}}, "at_295_K": {"mean_free_path_nm": {"along a": 13.0, "along c": 12.2}, "current_weighted_mean_free_path_nm": {"along a": 14.0, "along c": 13.9}}, "on_the_0_K_Fermi_surface": {"electron_phonon_coupling": 0.284, "transport_coupling": {"along a": 0.293, "along c": 0.301}, "log_mean_phonon_meV": 12.2, "squared_plasma_energy_eV2": {"along a": 40.6, "along c": 16.5}}}}, "mean_resistivity_at_295_K": {"range_across_methods_as_percent_of_their_mean": 32.0, "over_copper's_in_the_same_functional": {"r²SCAN": 5.89, "PBEsol": 6.39, "RPBE": 7.08, "r²SCAN with spin–orbit coupling": 6.19}}, "convergence_in_r²SCAN_at_295_K": {"meshes": {"electrons": [16, 16, 16], "phonons": [4, 4, 4], "scattering": [16, 16, 16]}, "compared_with": "only a scattering mesh of half the divisions", "largest_change_of_the_resistivity_along_an_axis_percent": -0.3}, "run_times": ["r²SCAN relaxation of the crystal, with a search for lower electronic states, in the DFT code (7 atoms): 258 s on 32 vCPUs (Intel Xeon).", "PBEsol relaxation of the crystal, with a search for lower electronic states, in the DFT code (7 atoms): 136 s on 32 vCPUs (Intel Xeon).", "RPBE relaxation of the crystal, with a search for lower electronic states, in the DFT code (7 atoms): 171 s on 32 vCPUs (Intel Xeon).", "r²SCAN phonons and phonon-limited resistivity, in the DFT code, 2 runs (7 atoms): 4,162 to 10,166 s each on 32 vCPUs (AMD EPYC, AMD EPYC 9755).", "PBEsol phonons and phonon-limited resistivity, in the DFT code, 2 runs (7 atoms): 2,853 to 2,933 s each on 32 vCPUs (AMD EPYC).", "RPBE phonons and phonon-limited resistivity, in the DFT code, 2 runs (7 atoms): 3,595 to 8,110 s each on 32 vCPUs (AMD EPYC 9755, Intel Xeon).", "phonons and phonon-limited resistivity in the DFT code, with no result as it passed its time limit, 2 runs: 43,204 s each on 32 vCPUs (Intel Xeon).", "r²SCAN with spin–orbit coupling phonons and phonon-limited resistivity, in the DFT code, 2 runs (7 atoms): 1,222 to 1,355 s each on one H100."]}